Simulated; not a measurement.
{"fragment": "SiICH2CHCH2", "formula": "SiC3H5I", "face": "CoSi(100)", "about": "Part of a network of reactions for the thermal atomic layer deposition of CoSi on itself. The slab was cut from the crystal at rev-vdW-DF2's lattice (a = 4.419 Å), and is 7.5 Å thick, with its lowest 50% of atoms held and Co and Si outermost. In rev-vdW-DF2 it had the lowest surface energy, by only 1 to 3%, of 29 endings of 6 low-index faces that aren't polar, each in its smallest cell, at chemical potentials midway between those of the film's equilibria with its two neighbouring solids. In rev-vdW-DF2's tests of this slab with Cl, CO and an adatom, a finer k-mesh than the energies' moved an energy of adsorption by up to 0.008 eV (0.5%), a wider cell (where the site was the same) by 0.005 eV (0.3%), and more held layers by 0.01 eV (0.7%), where the percentages are of those energies' mean size. The clean slab has no moment in rev-vdW-DF2, but r²SCAN+rVV10 has a magnetic state that is 20 meV an atom lower, which isn't used.", "method": "Plane-wave PAW DFT. rev-vdW-DF2 made the structures and vibrations, from starts that learned potentials proposed, and r²SCAN+rVV10, optB88-vdW and RPBE are single points on those structures. optB88-vdW is close kin to rev-vdW-DF2, so their agreement shows little, and RPBE has no dispersion, so it binds large fragments too weakly. A star marks what is adsorbed. Each fragment is alone in its cell on a clean face, where a film that grows is crowded and rough. Energies are electronic, with no zero-point energy unless they say so. The slab is Co48Si48, with its lowest 48 atoms held, in a cell of 1.17 nm² by 25 Å, with a dipole correction. Its k-mesh is 2×2 shifted for structures and 3×3 for energies, which are extrapolated from a Gaussian smearing of 0.2 eV. Each energy had a search for lower electronic states. rev-vdW-DF2's also tested for a magnet, and the other methods have spin only where it found one. Free molecules and solids were relaxed in rev-vdW-DF2 too, in cells and meshes of their own, and each method has one cutoff for them and the slab. Atoms count as bonded within 1.22 times the sum of their covalent radii plus 0.1 Å, and hollows of different stacking aren't told apart. Wavenumbers are with the slab held still, so by the reduced mass the stretch of a bond to one of its atoms is too low, by up to about half where that atom is much the lighter.", "search": "The learned potential PET-MAD relaxed 112 starts, which were made by docking it at random sites. It then tried 96 changes to the lowest. Another learned potential relaxed 144 more starts. DFT relaxed 5 of the proposed structures.", "known_errors": ["Against 9 binding energies of H, O and small molecules on Ru, Rh and Ir, derived from measurements, the mean absolute error was 0.33 eV (29% of the mean size) in rev-vdW-DF2, 0.49 (43%) in r²SCAN+rVV10, 0.33 (29%) in optB88-vdW and 0.29 (25%) in RPBE. In rev-vdW-DF2, all of them were too strong. RPBE's error is mostly that of NH₃ and two alkanes, which it binds too weakly or not at all. In rev-vdW-DF2, 7 differences between them of over 0.2 eV (0.61 on average) were 25% off, and 100% had the right sign. So rev-vdW-DF2 missed our pass mark (0.2 eV and 25%, with differences under 50% off and 85% right in sign). Trends between faces are barely tested. No measured case had a halogen, a precursor or a large ligand, or was on Mo or a compound.", "A random 75 early fragments were searched again, about three times as hard and from another seed. In rev-vdW-DF2 that found a state over 0.1 eV lower (3% of a mean formation energy) in 6 of them, by at most 0.8 eV. The larger ones among them had had about 50 to 65 starts on PET-MAD, where later ones have 112."], "first_starts_that_became_something_else_on_PET-MAD": {"SiCH2CHCH2* + I*": 21, "cyclo[CH(CH2)CH2SiI]*": 7, "SiICH(CH2)2*": 1, "CH2CHCH2* + SiI*": 1, "others": 1}, "formation_energy_eV": {"reaction": "3 CH4(g) + SiH4(g) + HI(g) → SiICH2CHCH2* + 6 H2(g)", "rev-vdW-DF2": -0.42, "r²SCAN+rVV10": -0.31, "optB88-vdW": -0.25, "RPBE": 1.44, "range": "1.86 eV, 307% of their mean size (0.17 eV without RPBE)", "signs": "differ, but only by RPBE's"}, "in_rev-vdW-DF2": {"bonded": "C to 1 Co (×2); Si to 2 Co and 2 Si; I to 1 Co and 1 Si", "bonds_to_the_slab_Å": {"C1–Co(s)": [2.09], "C4–Co(s)": [2.14], "Si9–Co(s)": [2.23, 2.34], "Si9–Si(s)": [2.63, 2.83], "I10–Co(s)": [2.64], "I10–Si(s)": [3.11]}, "own_bonds_Å": {"C1–C4": 1.42, "C4–C6": 1.5, "C6–Si9": 1.93, "Si9–I10": 2.79}, "bader_charge_e": -0.07, "bader_charges_e": {"C1": -0.16, "C4": -0.11, "C6": -0.6, "Si9": 0.99, "I10": -0.33}, "work_function_eV": {"clean": 4.79, "with_it": 4.42}, "d_band_centre_of_the_bonded_atoms_when_clean_eV": -1.12, "largest_move_of_a_slab_atom_Å": 0.23, "wavenumbers_cm-1": "43 69 97 107 130 149 196 241 280 361 390 437 664 714 763 893 924 953 1016 1101 1167 1205 1349 1385 1442 2922 2976 2990 3007 3077", "poses_and_their_eV_above_it_on_the_structures_mesh": [["C to 1 Co (×2); Si to 2 Co and 2 Si; I to 1 Co and 1 Si", 0.0], ["C to 1 Co (×2); Si to 2 Co and 2 Si; I to 1 Co and 1 Si", 0.02], ["C to 1 Co (×2); Si to 2 Co and 3 Si; I to 1 Co", 0.04], ["C to 1 Co (×2); Si to 2 Co and 2 Si; I to 1 Co", 0.06], ["C to 1 Co (×2); Si to 2 Co and 3 Si; I to 1 Co", 0.09]], "structure_Å": "C1 0.00 0.00 2.09; H2 -0.20 -1.04 2.39; H3 1.02 0.34 2.30; C4 -1.07 0.93 2.18; H5 -2.06 0.50 2.39; C6 -0.89 2.35 2.63; H7 -1.32 2.50 3.63; H8 0.18 2.63 2.66; Si9 -1.75 3.54 1.38; I10 -0.78 5.92 2.47; Co(s) -0.51 0.56 0.15; Co(s) -1.03 3.11 -0.81; Si(s) -2.11 5.35 -0.77; Si(s) -2.66 1.52 -0.06; Co(s) -3.50 3.69 0.01; Si(s) 0.59 4.67 -0.03; Co(s) -0.50 6.79 -0.01"}, "run_times": ["a search for a fragment's poses with the learned potential PET-MAD (106 atoms): 1,100 s on 16 vCPUs (AMD EPYC).", "relaxations with a learned potential, and not DFT (106 atoms): 12 s on one shared H100.", "rev-vdW-DF2 relaxation of a slab, 6 runs (96 to 106 atoms): 26 to 212 s each on 16 vCPUs (AMD EPYC).", "rev-vdW-DF2 single point on a slab, with a search for lower electronic states, 3 runs (96 to 106 atoms): 18 to 878 s each on 16 vCPUs (AMD EPYC).", "r²SCAN+rVV10 single point on a slab, with a search for lower electronic states, 2 runs (96 to 106 atoms): 173 to 242 s each on 16 vCPUs (AMD EPYC).", "optB88-vdW single point on a slab, with a search for lower electronic states, 2 runs (96 to 106 atoms): 42 to 85 s each on 16 vCPUs (AMD EPYC).", "RPBE single point on a slab, with a search for lower electronic states, 2 runs (96 to 106 atoms): 36 to 44 s each on 16 vCPUs (AMD EPYC).", "rev-vdW-DF2 force constants of an adsorbate by finite differences in the DFT code, 2 runs (106 atoms): 700 to 736 s each on 16 vCPUs (AMD EPYC)."]}